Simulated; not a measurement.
{"formula": "AlAsO4", "space_group": "P3_121", "property": "point defect", "of": {"defect": "interstitial O"}, "method": {"name": "HSE06 supercell at one k-point, with the atoms held where r²SCAN left them after a search in PBEsol, and corrected for its size", "program": "VASP 6.6.1, with our DFT code for the band gap and the permittivities, and pydefect 0.10.1 for the correction", "known_error": "This sort of defect wasn't checked systematically, but donors' levels deeper than 0.1 eV were 0.3 eV from measured ones on average, and anion vacancies' 0.5 eV."}, "notes": ["Charges from +2 to −2 were calculated, in a supercell of 72 atoms whose images lie 10.1 Å apart. There, at one k-point, VASP relaxed 16 defect structures with PBEsol, and then, with r²SCAN, the best at each charge that the defect held. A relaxation stops, often at its first step in the second functional, once it is predicted to gain under 4 meV more in the first or 8 meV in the second, and that gain is counted. One that runs out of steps may have up to 50 meV left. The size correction (after Kumagai and Oba) uses a static permittivity of 4.9 to 5.0 by axis.", "Each charge's spin was chosen in PBEsol, at a k-point that splits degenerate levels, so a higher one may be the true one. Only a few of its possible places were calculated, so a lower one may have been missed. Only the nearest neighbours are listed, so longer bonds may be left out.", "The remaining notes are on the crystal's structure and ground state.", "The gap in r²SCAN is typically 20 to 30% too narrow, by our tests."], "caution": "Some of these results are doubtful; see the notes after them.", "structure": {"cell": {"a": 5.035, "c": 11.265}, "sites": [["Al", "3a", 0.4576, 0, "1/3"], ["As", "3b", 0.4557, 0, "5/6"], ["O", "6c", 0.1087, 0.7019, 0.2809], ["O", "6c", 0.1178, 0.7138, 0.7866]], "relaxed_in": "r²SCAN", "starting_structure": "a measured one from the Crystallography Open Database"}, "values": {"host_band_gap_eV": 6.28, "stable_charges": [1, 0, -1, -2], "transition_levels": [{"charges": "+1/0", "above_valence_band_eV": 1.65, "below_conduction_band_eV": 4.64}, {"charges": "0/-1", "above_valence_band_eV": 3.7, "below_conduction_band_eV": 2.58}, {"charges": "-1/-2", "above_valence_band_eV": 4.15, "below_conduction_band_eV": 2.13}]}, "ground_state": {"method": "r²SCAN", "program": "our DFT code", "energy_above_hull_meV_per_atom": 0, "magnetic_order": "none"}, "notes_on_the_results": {"notes": ["VASP then ran HSE06 on five of the defect's structures and on the perfect cell, with the atoms held. Those are the states that were stable in r²SCAN or might become so, and the hybrid hasn't tested any other charge. The valence-band top is the perfect cell's highest level, moved by r²SCAN's step from its k-point to the true top, and the gap of 6.3 eV is HSE06's by our DFT code.", "As the Fermi level rises through the gap, the defect's charge goes from +1 to 0, then −1, then −2. (+1/0) lies 1.65 eV above the valence-band top and 4.64 eV below the conduction-band bottom. (0/−1) lies 3.70 eV above the valence-band top and 2.58 eV below the conduction-band bottom. (−1/−2) lies 4.15 eV above the valence-band top and 2.13 eV below the conduction-band bottom.", "Counting from the valence-band top, the study from r²SCAN's energies, in the same gap, has (+1/0) at 1.62 eV; (0/−1) at 3.50 eV; (−1/−2) at 4.19 eV.", "At a charge of −2, it has 1 As at 1.82 Å and 2 Al at 1.95 Å, and one O atom has moved 1.2 Å away from it. At a charge of −1, with one unpaired electron and 92% of the atoms' spin on two O, it has 1 As at 1.80 Å, 1 Al at 1.90 Å and 1 O at 2.07 Å, and one O atom has moved 1.0 Å away from it. At a charge of 0, it has 1 O at 1.51 Å and 1 Al at 1.79 Å. At a charge of +1, with one unpaired electron and 95% of the atoms' spin on two O, it has 1 O at 1.35 Å, and 2 O atoms have moved 0.6 to 0.8 Å away from it.", "At a charge of +1, HSE06 leaves a force of 1.4 eV/Å, net of any in the perfect cell, on an atom, so that state might gain up to some tenths of an eV by relaxing.", "HSE06 often makes so wide a gap too narrow, by a few tenths of an eV or, in the widest, by over 2 eV, so levels may lie further from one edge or both than is given, and one just inside the true gap may be missed."]}, "run_times": {"this_property": ["Our DFT code, r²SCAN single point (18 atoms, 50 k-points): 6 s on 4 vCPUs (Intel Xeon).", "Our DFT code, HSE06 single point with band energies (18 atoms, 36 k-points, bands at 1 k-point): 31 s on 16 vCPUs (Intel Xeon).", "Our DFT code, r²SCAN single point with band energies (18 atoms, 72 k-points, bands at 4 k-points): 9 s on 4 vCPUs (Intel Xeon).", "Our DFT code, r²SCAN DFPT Γ-point phonons, permittivity and Born charges with their ground state (18 atoms, 50 k-points, 72-point k-mesh for the field's response in a reduced basis): 7.9 min on 16 vCPUs (Intel Xeon).", "pydefect, finite-size charge corrections, 19 runs: 2 to 4 s each on 4 vCPUs, summing to 50 s.", "Its runs, timed or not, include those on the perfect crystal, and the semilocal search for the defect's structures."]}}